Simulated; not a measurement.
{"material": "amorphous Ga₀.₆Zr₀.₄O₁.₇ on 4H-SiC", "family": "amorphous insulators on GaN and silicon carbide", "design": {"channel": "4H-SiC", "host": "Ga", "guest": "Zr", "share": 0.4, "nitrogen": 0}, "what": "one cell of amorphous Ga₀.₆Zr₀.₄O₁.₇", "formula": "Ga24Zr16O68", "method": "Quenched from the melt with the learned potential PET-MAD, which also gave the vibrations, and relaxed with its cell in r²SCAN (our DFT code). The gap with vibrations is from one snapshot, so its difference from the gap at rest is noisy. A gap is at Γ. It passes over one filled level for every 20 anions, and up to as many empty ones that are spread over fewer than ten atoms. The optical permittivity is from r²SCAN in VASP.", "check_against_measurements": {"summary": "Barriers for holes were compared with 18 photoemission values from three groups, mostly of simple oxides on GaN. A change of insulator within one group's values was 0.63 eV off, against 1.03 eV for predicting no change, but among the metal oxides alone it was hardly better than predicting no change. Barriers for electrons failed the same check (1.6 eV off, no better than no change), and oxynitrides, the interface's own dipole and the other properties are unchecked.", "properties": {"barrier for holes": {"bar": "missed, with an error in a change of 0.63 eV, where 0.5 was allowed and predicting no change gives 1.03", "least_change_taken_as_resolved": "0.65 eV"}}, "failed": {"barrier for electrons": "an error in a change of 1.63 eV, against a bar of 0.50 and 1.60 for predicting no change"}}, "known_limit": "Against 12 measured cases on GaN and SiC, ten of this method's conduction edges were within about 0.8 eV, as often high as low. MgO's was about 3 eV too low, and that of an oxide of Al and Ti 1.5 eV too high. So a change in the barrier for electrons between insulators was no better than predicting none.", "caveats": ["By our own rule, a cell is partly crystallised if its cations' strongest Bragg peak is over half a perfect crystal's. Glassy ones have 0.15 to 0.4 of it, and some lie between.", "The hybrid's gaps of these glasses can miss those of real films by about 2 eV either way. Silica's is 9.9 eV against a measured 8.9 (Afanas'ev and Stesmans, 2000), and MgO's barriers on GaN are 2.3 eV for holes and 0.1 for electrons, against a measured 1.2 and 2.8 (Supardan and colleagues, 2019)."], "quench_ps": 14.1, "partly_crystallised": false, "density_g_cm3": 5.126, "optical_permittivity_zz": 3.905, "gap_ev": {"r2scan": 3.676, "hse06": 4.801, "dielectric_dependent_pbe0": 5.607, "dielectric_dependent_pbe0_with_vibrations": 5.559}, "cations": {"Ga": {"anions_around": 4.458, "median_bond_angstrom": 1.883}, "Zr": {"anions_around": 6.25, "median_bond_angstrom": 2.128}}, "largest_force_left_ev_angstrom": 0.039, "structure_from_learned_potential": {"lattice_angstrom": [[11.111, 0.0, 0.0], [0.0, 11.111, 0.0], [0.0, 0.0, 11.111]], "sites_fractional": [["Zr", 0.8478, 0.1959, 0.4704], ["O", 0.8919, 0.3902, 0.9284], ["O", 0.9808, 0.2385, 0.1136], ["Zr", 0.9547, 0.9492, 0.3301], ["Ga", 0.691, 0.3797, 0.2699], ["Zr", 0.0291, 0.6586, 0.6132], ["O", 0.7367, 0.9777, 0.7123], ["Ga", 0.4849, 0.4508, 0.4562], ["Ga", 0.3374, 0.2615, 0.513], ["O", 0.4829, 0.7916, 0.0692], ["Ga", 0.7761, 0.708, 0.2229], ["O", 0.495, 0.3134, 0.5508], ["O", 0.1325, 0.3049, 0.8246], ["Ga", 0.93, 0.8741, 0.0234], ["Ga", 0.8144, 0.7516, 0.8191], ["Ga", 0.0793, 0.1008, 0.1353], ["Zr", 0.7666, 0.3203, 0.7838], ["O", 0.0636, 0.8023, 0.3294], ["Ga", 0.5317, 0.6448, 0.1407], ["O", 0.9251, 0.2225, 0.7537], ["O", 0.025, 0.386, 0.3284], ["O", 0.1787, 0.7127, 0.5358], ["O", 0.9146, 0.0003, 0.5016], ["Zr", 0.9945, 0.2428, 0.9164], ["O", 0.9427, 0.9946, 0.1347], ["O", 0.6821, 0.7202, 0.7232], ["Ga", 0.5023, 0.406, 0.9474], ["O", 0.4752, 0.2514, 0.0119], ["O", 0.2809, 0.0964, 0.7843], ["O", 0.8898, 0.5984, 0.2922], ["O", 0.7923, 0.3714, 0.4005], ["O", 0.7911, 0.8683, 0.3042], ["O", 0.516, 0.9562, 0.2891], ["O", 0.0495, 0.5002, 0.5201], ["Zr", 0.783, 0.146, 0.1357], ["O", 0.2354, 0.3331, 0.6283], ["O", 0.3177, 0.4181, 0.429], ["O", 0.0447, 0.0254, 0.7297], ["O", 0.8017, 0.4047, 0.1464], ["Ga", 0.9062, 0.4941, 0.4241], ["O", 0.1692, 0.5866, 0.2995], ["O", 0.7456, 0.2548, 0.6057], ["O", 0.0527, 0.8205, 0.9203], ["Zr", 0.1809, 0.9536, 0.8561], ["Ga", 0.7792, 0.5073, 0.9979], ["O", 0.0103, 0.232, 0.5275], ["O", 0.7809, 0.4749, 0.7096], ["Zr", 0.26, 0.7483, 0.3648], ["O", 0.5344, 0.4248, 0.2973], ["Ga", 0.0326, 0.6658, 0.2237], ["O", 0.3981, 0.6829, 0.4695], ["O", 0.2857, 0.8773, 0.2353], ["Ga", 0.3096, 0.7964, 0.0923], ["O", 0.6402, 0.8349, 0.4951], ["O", 0.3137, 0.9071, 0.4628], ["Zr", 0.2655, 0.526, 0.1257], ["O", 0.3683, 0.6566, 0.2172], ["O", 0.8577, 0.6222, 0.5299], ["O", 0.1716, 0.7012, 0.0877], ["O", 0.9182, 0.7453, 0.1248], ["O", 0.6963, 0.6256, 0.0893], ["O", 0.8618, 0.1232, 0.3011], ["Ga", 0.5556, 0.7074, 0.4338], ["O", 0.2494, 0.1148, 0.5371], ["O", 0.6132, 0.2129, 0.7805], ["O", 0.392, 0.1955, 0.3621], ["O", 0.9239, 0.7952, 0.6954], ["O", 0.09, 0.5868, 0.7656], ["Ga", 0.7105, 0.0285, 0.877], ["Ga", 0.3327, 0.7328, 0.635], ["Ga", 0.1596, 0.4534, 0.4042], ["Zr", 0.506, 0.9699, 0.1009], ["O", 0.5471, 0.0226, 0.9164], ["O", 0.8752, 0.6284, 0.9103], ["Ga", 0.9082, 0.959, 0.663], ["Zr", 0.4474, 0.1642, 0.8375], ["O", 0.3037, 0.9172, 0.9807], ["Ga", 0.6557, 0.9548, 0.3749], ["O", 0.6375, 0.2333, 0.2051], ["Ga", 0.6178, 0.8651, 0.6576], ["O", 0.2816, 0.3566, 0.1751], ["O", 0.0443, 0.5208, 0.1035], ["O", 0.4564, 0.8507, 0.6642], ["Ga", 0.5965, 0.1816, 0.5921], ["Zr", 0.1123, 0.1953, 0.6656], ["O", 0.6161, 0.6882, 0.284], ["Ga", 0.9673, 0.3936, 0.1764], ["O", 0.8037, 0.1501, 0.9467], ["O", 0.6594, 0.4256, 0.915], ["O", 0.4499, 0.5168, 0.0585], ["O", 0.3791, 0.0937, 0.1577], ["O", 0.2204, 0.5199, 0.946], ["O", 0.3419, 0.5887, 0.7074], ["O", 0.7998, 0.8846, 0.9204], ["Zr", 0.4365, 0.2666, 0.1952], ["O", 0.5957, 0.5636, 0.5142], ["O", 0.1029, 0.0891, 0.9742], ["O", 0.6746, 0.0931, 0.4644], ["Ga", 0.3396, 0.9848, 0.6224], ["Zr", 0.3104, 0.0339, 0.3336], ["Ga", 0.7212, 0.5904, 0.6194], ["O", 0.4718, 0.0894, 0.6537], ["O", 0.4029, 0.3564, 0.8225], ["O", 0.6833, 0.0044, 0.1134], ["Zr", 0.0622, 0.6298, 0.9437], ["O", 0.2415, 0.8646, 0.7072], ["O", 0.1277, 0.0623, 0.2855], ["Zr", 0.2541, 0.4519, 0.7714]]}, "structure_after_r2scan": {"lattice_angstrom": [[10.802, 0.1, -0.002], [0.1, 11.101, -0.249], [-0.002, -0.249, 11.409]], "sites_fractional": [["Zr", 0.8455, 0.2066, 0.4687], ["O", 0.8943, 0.3927, 0.9331], ["O", 0.9838, 0.2389, 0.1141], ["Zr", 0.9622, 0.9564, 0.3323], ["Ga", 0.6873, 0.3818, 0.2686], ["Zr", 0.0328, 0.6526, 0.6158], ["O", 0.7412, 0.9789, 0.7093], ["Ga", 0.4784, 0.4549, 0.4577], ["Ga", 0.329, 0.2646, 0.5104], ["O", 0.4766, 0.7878, 0.0755], ["Ga", 0.7756, 0.7136, 0.2222], ["O", 0.4906, 0.3162, 0.5473], ["O", 0.1368, 0.2976, 0.8282], ["Ga", 0.9237, 0.8725, 0.0245], ["Ga", 0.815, 0.7561, 0.8162], ["Ga", 0.0873, 0.1003, 0.1354], ["Zr", 0.7679, 0.3287, 0.7818], ["O", 0.0658, 0.8041, 0.3267], ["Ga", 0.5284, 0.6458, 0.1477], ["O", 0.9227, 0.2228, 0.7601], ["O", 0.0168, 0.3869, 0.3213], ["O", 0.1765, 0.7091, 0.5308], ["O", 0.9205, 0.0032, 0.5026], ["Zr", 0.9963, 0.2376, 0.9216], ["O", 0.9494, 0.9932, 0.1361], ["O", 0.6806, 0.7263, 0.719], ["Ga", 0.5028, 0.4002, 0.9527], ["O", 0.4675, 0.2512, 0.0142], ["O", 0.2908, 0.08, 0.7799], ["O", 0.8885, 0.6052, 0.2921], ["O", 0.7851, 0.3764, 0.4018], ["O", 0.794, 0.8729, 0.3027], ["O", 0.5103, 0.9589, 0.2863], ["O", 0.0475, 0.4991, 0.5127], ["Zr", 0.7888, 0.1375, 0.1391], ["O", 0.2321, 0.3327, 0.6338], ["O", 0.3097, 0.4187, 0.4367], ["O", 0.0459, 0.0273, 0.7327], ["O", 0.7941, 0.4144, 0.147], ["Ga", 0.901, 0.5021, 0.4182], ["O", 0.1663, 0.5853, 0.2955], ["O", 0.7377, 0.253, 0.6099], ["O", 0.0534, 0.8165, 0.9228], ["Zr", 0.1788, 0.9463, 0.8543], ["Ga", 0.7775, 0.5139, 0.9992], ["O", 0.0065, 0.2401, 0.5355], ["O", 0.7882, 0.4784, 0.7063], ["Zr", 0.2619, 0.7463, 0.364], ["O", 0.5254, 0.4222, 0.3014], ["Ga", 0.0315, 0.6682, 0.2207], ["O", 0.3996, 0.6743, 0.4701], ["O", 0.2817, 0.873, 0.2363], ["Ga", 0.3008, 0.8024, 0.0898], ["O", 0.6376, 0.8415, 0.4928], ["O", 0.3164, 0.9054, 0.4615], ["Zr", 0.2647, 0.5252, 0.1259], ["O", 0.3695, 0.65, 0.2263], ["O", 0.8562, 0.6278, 0.5306], ["O", 0.1712, 0.6986, 0.0877], ["O", 0.9169, 0.7453, 0.1218], ["O", 0.694, 0.6348, 0.0893], ["O", 0.8666, 0.127, 0.3043], ["Ga", 0.5608, 0.7046, 0.4365], ["O", 0.252, 0.1142, 0.5428], ["O", 0.6345, 0.1988, 0.81], ["O", 0.384, 0.1978, 0.3599], ["O", 0.9291, 0.7961, 0.6966], ["O", 0.0907, 0.5813, 0.767], ["Ga", 0.7127, 0.0439, 0.8684], ["Ga", 0.3314, 0.7268, 0.631], ["Ga", 0.1547, 0.4544, 0.3921], ["Zr", 0.5053, 0.9678, 0.093], ["O", 0.5474, 0.0188, 0.9191], ["O", 0.8701, 0.6318, 0.9067], ["Ga", 0.9116, 0.9578, 0.6575], ["Zr", 0.4525, 0.1611, 0.8383], ["O", 0.3041, 0.9151, 0.9795], ["Ga", 0.6529, 0.952, 0.3709], ["O", 0.6373, 0.234, 0.2011], ["Ga", 0.619, 0.871, 0.6536], ["O", 0.2743, 0.3593, 0.1807], ["O", 0.0433, 0.5207, 0.1009], ["O", 0.4535, 0.851, 0.6604], ["Ga", 0.5908, 0.1808, 0.5742], ["Zr", 0.1095, 0.1957, 0.6693], ["O", 0.6169, 0.6889, 0.2879], ["Ga", 0.9638, 0.3976, 0.1715], ["O", 0.8213, 0.1378, 0.9601], ["O", 0.6578, 0.4348, 0.9105], ["O", 0.4513, 0.5119, 0.0651], ["O", 0.3763, 0.0915, 0.1562], ["O", 0.2243, 0.5168, 0.9453], ["O", 0.3437, 0.5841, 0.7024], ["O", 0.798, 0.8898, 0.9168], ["Zr", 0.4324, 0.2645, 0.1966], ["O", 0.6008, 0.5614, 0.5115], ["O", 0.1112, 0.0895, 0.9766], ["O", 0.6731, 0.0976, 0.451], ["Ga", 0.3396, 0.9843, 0.6258], ["Zr", 0.3199, 0.0279, 0.3344], ["Ga", 0.722, 0.5909, 0.6208], ["O", 0.4862, 0.0885, 0.6555], ["O", 0.4121, 0.3504, 0.821], ["O", 0.6846, 0.9984, 0.1183], ["Zr", 0.0602, 0.6256, 0.9428], ["O", 0.2342, 0.8538, 0.7078], ["O", 0.1314, 0.0646, 0.2837], ["Zr", 0.2578, 0.4517, 0.7726]]}, "run_times": ["r²SCAN and HSE06 on the channel's crystal in our DFT code (8 atoms): 8 s on 16 vCPUs (Intel Xeon).", "melt, quench and vibrations of the glass with PET-MAD, 6 runs (108 atoms): 845 to 2,530 s each on 4 vCPUs (AMD EPYC, Intel Xeon).", "r²SCAN relaxation of the glass in our DFT code, 6 runs (108 atoms): 100 to 278 s each on 16 vCPUs (AMD EPYC, Intel Xeon).", "levels of the glass in our DFT code, once with HSE06 and twice with dielectric-dependent PBE0, 6 runs (108 atoms): 224 to 487 s each on 16 vCPUs (AMD EPYC, Intel Xeon).", "melt and quench of the insulator on the channel with PET-MAD, 10 runs (288 atoms): 808 to 1,857 s each on 16 vCPUs (AMD EPYC, Intel Xeon).", "r²SCAN relaxation of the stack in our DFT code, 10 runs (384 atoms): 183 to 539 s each on 16 vCPUs (AMD EPYC, Intel Xeon)."]}